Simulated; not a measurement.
{"formula": "ScPdGe", "space_group": "P-6m2", "property": "orbital make-up of the electronic states", "method": {"name": "r²SCAN, with Löwdin's projections of the states", "program": "our DFT code", "known_error": "In our tests on 61 crystals, our DFT code and VASP agreed within 0.05 eV on a centre and 1 point on a share nine times in ten, but another choice of orbitals often changes a share by 10 to 60% of itself, and typically moves a centre by 0.1 eV, or by 0.3 for an early metal's d and 0.7 for a metal's p."}, "notes": ["Our DFT code projects the states on free atoms' orbitals, made orthogonal by Löwdin's method, and our own script averages over energy, so counts and shares are approximate.", "A shell's centre is the mean energy of the middle 80% of its filled states, over all its element's atoms, and its marks are the means around their 10% and 90% points. Its count includes its share of the bonds, so a formally empty shell has one too.", "Energies are from the Fermi level, and states are counted down to −12 eV, or −17 for Sc 3d, Ge 4s and Ge 4p. A shell may have gaps between its marks, so its centre is a mean and needn't be a level. Weight in a distant band can pull a mark far out, and the centre too.", "Densities of states are of both spins, and are converged to about 5%, except beside narrow peaks and in dips. Those at the Fermi level are averaged over about 0.1 eV, so beside a steep edge they take in its tail.", "The rest of the states lies in shells that aren't named, such as most elements' outer s, or in no orbital, as between the atoms. Most metals' empty p shells aren't projected on, so their neighbours' counts and shares take in part of that weight.", "The d shell of Sc is wide enough to take in part of the neighbours' states, so its weight in the filled states and at the Fermi level can be too high."], "structure": {"cell": {"a": 4.315, "c": 3.213}, "sites": [["Sc", "1a", 0, 0, 0], ["Pd", "1d", "1/3", "2/3", 0.5], ["Ge", "1f", "2/3", "1/3", 0.5]], "relaxed_in": "r²SCAN", "starting_structure": "a calculated one from the Alexandria database"}, "values": {"filled_shells": {"Sc 3d": {"electrons_per_atom": 1.8, "centre_eV": -2.37, "lower_mark_eV": -6.4, "upper_mark_eV": -0.4}, "Pd 4d": {"electrons_per_atom": 9.3, "centre_eV": -3.7, "lower_mark_eV": -5.0, "upper_mark_eV": -2.0}, "Ge 4s": {"electrons_per_atom": 1.4, "centre_eV": -9.08, "lower_mark_eV": -10.4, "upper_mark_eV": -3.8}, "Ge 4p": {"electrons_per_atom": 3.1, "centre_eV": -3.2, "lower_mark_eV": -5.5, "upper_mark_eV": -0.8}}, "states_at_the_fermi_level_per_eV_per_atom": 0.44, "mean_states_per_eV_per_atom_in_ranges_from_the_fermi_level": {"−1.5 to 0 eV": 0.49, "−0.3 to 0 eV": 0.33, "0 to 0.3 eV": 0.56, "0 to 1.5 eV": 0.55}, "shares_at_the_fermi_level_percent": {"Sc 3d": 53, "Ge 4p": 23, "Pd 4d": 11, "Ge 4s": 1, "the rest": 12}, "states_at_the_fermi_level_per_eV_per_atom_of_its_element": {"Sc 3d": 0.7, "Pd 4d": 0.15, "Ge 4s": 0.018, "Ge 4p": 0.3}}, "ground_state": {"method": "r²SCAN", "program": "our DFT code", "energy_above_hull_meV_per_atom": 48, "magnetic_order": "none"}, "notes_on_the_results": {"notes": ["Within 1.5 eV of the Fermi level the density of states, per eV and atom and averaged over about 0.1 eV, is highest (0.81) at the upper end of that range. Within 1.5 eV of the Fermi level it is lowest (0.30) at −0.25 eV.", "The remaining notes are on the crystal's structure and ground state.", "The crystal lies 48 meV per atom above another structure of this formula, one from the Materials Project in space group P-62m."]}, "run_times": {"this_property": ["Our DFT code, r²SCAN single point with density of states (3 atoms, 1,100 k-points, 6,480-point k-mesh for the density of states): 48 s on 4 vCPUs (Intel Xeon)."]}}